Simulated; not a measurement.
{"formula": "AlSb", "space_group": "F-43m", "property": "relaxed structure and ground state", "method": {"name": "PBE0", "program": "dft", "in_general": "The crystal is relaxed with density functional theory in a plane-wave PAW code, using PBE0, a hybrid functional with a quarter of exact exchange, with spin. DFT starts from a learned potential's guess (PET-MAD or PET-OMat) where that lies near the starting structure, and from the starting structure too where the guess goes far. A few collinear magnetic orders are tried wherever a moment survives, and the relaxation keeps the starting symmetry unless such an order lowers it. All this is at 0 K, for perfectly ordered crystals, without zero-point energy, spin–orbit coupling, a Hubbard U or long-range dispersion forces. Here r²SCAN relaxes each crystal first and searches its magnetic orders. PBE0 then relaxes it again on a coarser k-mesh, and its energy is corrected to the usual mesh by the change that r²SCAN shows between the two. In HSE06, where we tested it, that leaves an error of about 2 meV per atom in an insulator, and up to 20 in a metal. Where both functionals give a crystal no moments and a gap of over 0.15 eV, and r²SCAN shows that the coarser mesh displaces its structure, that is corrected in the same way."}, "values": {"volume_Å3_per_atom": 29.33, "density_g_per_cm3": 4.21, "formation_energy_eV_per_atom": -0.311, "band_gap_eV": 2.4, "least_direct_gap_eV": 2.89, "magnetic_order": "none"}, "structure": {"cell": {"a": 6.168}, "sites": [["Al", "4a", 0, 0, 0], ["Sb", "4c", 0.25, 0.25, 0.25]], "relaxed_in": "PBE0", "starting_structure": "a measured one from the Crystallography Open Database", "before_relaxation": {"space_group": "F-43m", "cell": {"a": 6.126}, "sites": [["Al", "4a", 0, 0, 0], ["Sb", "4c", 0.25, 0.25, 0.25]]}}, "measured": ["Measured at an unlisted temperature: a = 6.135 Å (Wyckoff, Crystal Structures, volume 1, 1963; COD 9008832). The relaxed volume is 1.6% larger.", "The calculation began from the structure of COD 1010152 (Owen and Preston, Proceedings of the Physical Society of London, 1923, doi:10.1088/1478-7814/36/1/339)."], "notes_on_the_results": {"notes": ["Relaxed AlSb: space group F-43m, 2 atoms in the primitive cell, 29.33 Å³ per atom, 4.21 g/cm³", "Neighbours: Al has 4 Sb at 2.67 Å [tetrahedron]. Sb has 4 Al at 2.67 Å [tetrahedron].", "Formation energy: −0.311 eV per atom, from fcc Al (space group Fm-3m) and rhombohedral Sb (space group R-3m).", "Magnetism: no moments.", "r²SCAN had relaxed the crystal to 29.47 Å³ per atom.", "Band gap (PBE0): 2.40 eV, indirect, from Γ to a point near k = (0.89, 0, 0). The least direct gap is 2.89 eV, at Γ. On this structure r²SCAN's gap is 1.49 eV, and its least direct gap is 2.07 eV. Here k is in the reciprocal axes of the conventional cell."]}, "run_times": {"this_calculation": ["r²SCAN single point, 4 runs (2 atoms): from 1 s (9×9×9 k-mesh) to 3 s (6×6×6 k-mesh, spin-polarised) on 4 vCPUs (Intel Xeon), summing to 7 s.", "r²SCAN relaxation (2 atoms, 6×6×6 k-mesh, 4 steps): 4 s on 4 vCPUs (Intel Xeon).", "PBE0 relaxation (2 atoms, 5×5×5 k-mesh, 4 steps): 31 s on 16 vCPUs (Intel Xeon).", "r²SCAN single point with band energies, 2 runs (2 atoms, 6×6×6 k-mesh): 2 s (bands at 46 k-points) and 2 s (bands at 19 k-points) on 4 vCPUs (Intel Xeon).", "PBE0 single point with band energies (2 atoms, 6×6×6 k-mesh, bands at 3 k-points): 7 s on 16 vCPUs (Intel Xeon).", "Together these used 11 vCPU-minutes."]}}